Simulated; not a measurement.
{"formula": "MnIr5Al6", "space_group": "Cmmm", "property": "Mössbauer parameters", "of": {"nucleus": "193Ir"}, "method": {"name": "r²SCAN", "program": "dft", "known_error": "These runs use the DFT code's usual PAW data, as the ground state did."}, "notes": ["The hyperfine field rests on the calculated magnetic order, leaves out its orbital and dipolar parts, which can be as large, and isn't given as a value. It has hardly been tested at this nucleus, and may be several times off.", "Spin–orbit coupling is left out, which can move the gradients at and beside Ir. In our tests it moved some heavy elements' by next to nothing, and Bi's in Bi₂Se₃ by over half.", "The gradients are those of the magnetic state, whose order, uneven filling of the orbitals or slight distortion can give a site a gradient or an asymmetry that the structure's symmetry forbids.", "The remaining notes are on the crystal's structure and ground state.", "r²SCAN can give a metal moments that are too large, or that the real one lacks, and can choose the wrong order."], "caution": "Some of these results are doubtful; see the notes after them.", "values": {"sites": {"Ir1": {"isomer_shift_mm_per_s": -0.17, "quadrupole_splitting_mm_per_s": -2.07, "Vzz_1e21_V_per_m2": -13.4, "asymmetry": 0.17, "Vzz_axis": "along c", "contact_hyperfine_field_T": null}, "Ir2": {"isomer_shift_mm_per_s": -0.09, "quadrupole_splitting_mm_per_s": 0.95, "Vzz_1e21_V_per_m2": 5.94, "asymmetry": 0.48, "Vzz_axis": "along c", "contact_hyperfine_field_T": null}, "Ir3": {"isomer_shift_mm_per_s": -0.59, "quadrupole_splitting_mm_per_s": -0.13, "Vzz_1e21_V_per_m2": -0.86, "asymmetry": 0.25, "Vzz_axis": "along c", "contact_hyperfine_field_T": null}}, "mean_isomer_shift_mm_per_s": -0.3}, "structure": {"cell": {"a": 4.241, "b": 12.605, "c": 5.941}, "sites": [["Mn", "2a", 0, 0, 0], ["Ir", "2d", 0, 0, 0.5], ["Ir", "4i", 0, 0.3348, 0], ["Ir", "4j", 0, 0.3318, 0.5], ["Al", "4l", 0, 0.5, 0.2468], ["Al", "8n", 0, 0.1639, 0.2447]], "relaxed_in": "r²SCAN", "starting_structure": "a calculated one from the Alexandria database"}, "ground_state": {"method": "r²SCAN", "program": "dft", "energy_above_hull_meV_per_atom": 41, "magnetic_order": "antiferromagnetic"}, "notes_on_the_results": {"notes": ["The parameters are for atoms at rest. Velocities are for the γ ray of 73 keV. The splitting has the sign of eQVzz, for the ground level's tabulated quadrupole moment Q of +751 mb (Stone, IAEA, INDC(NDS)-0833, 2021). A site's number counts its element's sites in the structure's order.", "At Ir1 the calculation gives a contact hyperfine field of zero.", "At Ir2, a coarser mesh of k-points changes the quadrupole splitting by 0.05 mm/s.", "At Ir2 the calculation gives a contact hyperfine field of size 31.1 T.", "At Ir3, a coarser mesh of k-points changes the quadrupole splitting by 0.03 mm/s.", "At Ir3 the calculation gives a contact hyperfine field of zero.", "By Löwdin's projections in the DFT code, Ir1's d orbitals hold 8.19 electrons, and dxy + dx²−y² − (dxz + dyz)/2 − dz² is −0.01, with z along the axis of Vzz; Ir2's d orbitals hold 8.20 electrons, and dxy + dx²−y² − (dxz + dyz)/2 − dz² is +0.03, with z along the axis of Vzz; Ir3's d orbitals hold 8.19 electrons, and dxy + dx²−y² − (dxz + dyz)/2 − dz² is 0.00, with z along the axis of Vzz. These counts move charge from anions to cations, so they compare only between sites with like neighbours, and to about 0.03 electron. A positive imbalance makes Vzz more positive, but uneven p orbitals, which aren't counted, often outweigh it.", "The isomer shift is against Ir metal, from the density at the nucleus by a straight line that is fitted to the measured shifts of 7 sites. So few sites make the known error itself unsure, and five of them are complex ions, which we calculated in salts of our own choice."]}, "run_times": {"this_property": ["r²SCAN single point with electric field gradients (24 atoms, 640 k-points, spin-polarised): 4.0 min on 16 vCPUs (Intel Xeon).", "r²SCAN single point with electric field gradients on a coarser k-mesh as a check (24 atoms, 288 k-points, spin-polarised): 1.7 min on 16 vCPUs (Intel Xeon).", "r²SCAN single point (24 atoms, 288 k-points, spin-polarised): 50 s on 16 vCPUs (AMD EPYC).", "Together these used 1.7 vCPU-hours."]}}